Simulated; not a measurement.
{"formula": "Bi12SiO20", "space_group": "I23", "property": "an insulator's gap by self-consistent GW, with excitons in the screening", "method": {"name": "QSGW with the vertex, starting from the crystal as relaxed in r²SCAN", "program": "VASP 6.6.1; our DFT code", "as_run": ["QSGW with the vertex, by VASP on top of our DFT code's G₀W₀, on the structure that r²SCAN relaxed in our DFT code, without spin–orbit coupling or phonons. Starting from HSE06, the levels and orbitals are iterated in both G and the screening, first plainly and then with the attraction between electrons and holes in the screening."], "by_quantity": ["band gap, least direct gap: QSGW with the vertex"], "in_general": "Quasiparticle self-consistent GW, with a vertex that adds the attraction between electrons and holes to its screening, and so removes most of plain QSGW's excess. A like method missed measured gaps by 0.3 eV on average over 101 crystals (Großmann and colleagues, 2025). Spin–orbit coupling and phonons, which both narrow gaps, are left out. Our DFT code calculates the first step and VASP the further cycles. Our own scripts extrapolate the first step in plane waves and k-points, add the cycles' change, corrected for their coarse mesh, and interpolate onto denser bands.", "caveats": ["The vertex's step is from 2 k-points, with 92 filled bands and 54 empty ones. The numerical error is about ±0.29 eV, its largest part from the vertex's bands and cycles."]}, "notes": ["QSGW with the vertex, by VASP on top of our DFT code's G₀W₀, on the structure that r²SCAN relaxed in our DFT code, without spin–orbit coupling or phonons. Starting from HSE06, the levels and orbitals are iterated in both G and the screening, first plainly and then with the attraction between electrons and holes in the screening.", "The attraction between electrons and holes makes the electrons screen more strongly, and that is what narrows the gap."], "values": {"band_gap_by_QSGW_with_the_vertex_in_eV": 4.5, "least_direct_gap_by_QSGW_with_the_vertex_in_eV": 4.79}, "structure": {"cell": {"a": 10.147}, "sites": [["Bi", "24f", 0.0162, 0.1759, 0.3178], ["Si", "2a", 0, 0, 0], ["O", "8c", 0.1972, 0.1972, 0.1972], ["O", "8c", 0.4061, 0.4061, 0.4061], ["O", "24f", 0.0136, 0.3667, 0.7503]], "relaxed_in": "r²SCAN", "starting_structure": "a measured one from the Crystallography Open Database"}, "notes_on_the_results": {"notes": ["Band gap by QSGW with the vertex: 4.50 eV, indirect, from Γ to H. The least direct gap is 4.79 eV, at a point near k = (0.6, 0, 0). Here k is in the reciprocal axes of the conventional cell.", "Between the two edge states HSE06 gives a gap of 3.61 eV, one step of GW from it gives 4.15, QSGW gives 4.81 and QSGW with the vertex gives 4.50.", "Spin–orbit coupling narrows r²SCAN's gap by 0.35 eV, which isn't included."], "on_the_method": {"uncertainty_of_the_calculation": {"band gap": "0.29 eV"}}}, "run_times": {"this_calculation": ["Our DFT code, G₀W₀@HSE06 quasiparticle energies with their ground state (33 atoms, 2×2×2 k-mesh, 1,338 bands, 100 eV screening cutoff): 18 min on 16 vCPUs (AMD EPYC).", "Our DFT code, G₀W₀@HSE06 quasiparticle energies with their ground state (33 atoms, 16 k-points, 1,338 bands, 100 eV screening cutoff): 11 min on 60 vCPUs (AMD EPYC).", "Our DFT code, G₀W₀@r²SCAN quasiparticle energies with their ground state (33 atoms, 1 k-point, 1,338 bands, 100 eV screening cutoff): 3.8 min on 4 vCPUs (Intel Xeon).", "Our DFT code, G₀W₀@r²SCAN quasiparticle energies with their ground state, 2 runs (33 atoms, 1 k-point): 53 s (1,476 bands, 105 eV screening cutoff) and 7.4 min (2,714 bands, 165 eV screening cutoff) on 16 vCPUs.", "Our DFT code, G₀W₀@r²SCAN quasiparticle energies with their ground state (33 atoms, 1 k-point, 5,173 bands, 260 eV screening cutoff): 8.5 min on 60 vCPUs (AMD EPYC).", "Our DFT code, r²SCAN single point with band energies, 2 runs (33 atoms, 3×3×3 k-mesh): 22 s (bands at 1 k-point) and 26 s (bands at 2 k-points) on 4 vCPUs (Intel Xeon).", "Our DFT code, r²SCAN+SOC single point with band energies (33 atoms, 3×3×3 k-mesh, with a search for the band edges over many further k-points): 24 min on 16 vCPUs (Intel Xeon)."]}}